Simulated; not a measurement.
{"formula": "Ba2As3O6Br", "space_group": "P2_1/m", "property": "relaxed structure and formation energy", "method": {"name": "r²SCAN", "program": "dft", "known_error": "On oxides and halides in our tests, it missed measured formation enthalpies by 0.07 eV per atom and volumes by 1% on average. Its competing phases and elements may have used any of our builds. Put on one zero, their energies agreed within 0.13 meV per atom in nine of ten, but about one magnetic run in fifty ended in another state."}, "notes": ["A learned potential took the relaxation's first steps, and DFT finished it. No distortion of lower symmetry was looked for, except any that an order of spins or orbitals brings, so the crystal may be unstable against one.", "The hull is built from a list of measured and predicted phases of these elements, in the same method. Most of those were relaxed by a learned potential and then loosely by DFT, which in a few left the potential's cell as it was.", "A label such as Ba1 counts that element's sites, in the structure's order.", "Our list of phases has no other structure of this formula, so none was compared.", "The gap in r²SCAN is typically 20 to 30% too narrow, by our tests."], "values": {"formation_energy_eV_per_atom": -2.047, "energy_above_hull_meV_per_atom": 0, "cohesive_energy_eV_per_atom": 4.64, "band_gap_eV": 4.01, "gap_is_direct": false, "least_direct_gap_eV": 4.13, "density_g_per_cm3": 4.57, "volume_Å3_per_atom": 20.46, "magnetic_order": "none", "dimensions_of_bonding": 3, "is_polar": false, "nearest_neighbours_Å": {"As–O": 1.7, "Ba–O": 2.6, "Ba–Br": 3.41}, "neighbours": {"Ba1": "5 O (2 at 2.60, 1 at 2.65 and 2 at 3.03 Å) and 3 Br (1 at 3.41 and 2 at 3.57 Å)", "Ba2": "8 O at 2.64 to 2.95 Å and 1 Br at 3.60 Å", "As1 and As2": "3 O at 1.70 to 1.87 Å [AsO₃ trigonal pyramid]", "As3": "3 O (2 at 1.73 and 1 at 1.95 Å, the nearest two 98° apart)", "O1": "2 As at 1.77 and 1.95 Å (125° apart) and 2 Ba at 3.03 Å", "O2 and O3": "1 As at 1.70 to 1.73 Å and 3 Ba at 2.60 to 2.95 Å", "O4": "2 As at 1.82 and 1.87 Å (122° apart) and 1 Ba at 2.94 Å", "Br": "4 Ba (1 at 3.41, 2 at 3.57 and 1 at 3.60 Å)"}, "shortest_distances_of_other_pairs_Å": {"Ba–As": 3.63}, "lowest_mixture_of_other_formulas": [{"formula": "Ba2As6O11", "space_group": "P-1", "share_of_atoms": 0.559, "formation_energy_eV_per_atom": -1.792, "structure_is_from": "the Materials Project"}, {"formula": "Ba3(AsO4)2", "space_group": "R-3m", "share_of_atoms": 0.287, "formation_energy_eV_per_atom": -2.524, "structure_is_from": "the Materials Project"}, {"formula": "BaBr2", "space_group": "Pnma", "share_of_atoms": 0.125, "formation_energy_eV_per_atom": -2.547, "structure_is_from": "the Materials Project"}, {"formula": "As", "share_of_atoms": 0.029}], "energy_above_that_mixture_meV_per_atom": -4}, "structure": {"cell": {"a": 8.35, "b": 5.464, "c": 11.245, "beta": 106.81}, "sites": [["Ba", "2e", 0.0797, 0.25, 0.2115], ["Ba", "2e", 0.1629, 0.25, 0.614], ["As", "2e", 0.5999, 0.25, 0.8393], ["As", "2e", 0.6082, 0.25, 0.1772], ["As", "2e", 0.7174, 0.25, 0.5831], ["O", "2e", 0.7574, 0.25, 0.7631], ["O", "2e", 0.8023, 0.25, 0.2815], ["O", "4f", 0.145, 0.5118, 0.413], ["O", "4f", 0.4764, 0.0048, 0.7483], ["Br", "2e", 0.1764, 0.25, 0.9368]], "relaxed_in": "r²SCAN", "before_relaxation": {"source": "a guess, made by putting other elements into another crystal's structure, and relaxing or resizing it with learned potentials", "space_group": "P2_1/m", "cell": {"a": 8.396, "b": 5.47, "c": 11.223, "beta": 107.26}, "sites": [["Ba", "2e", 0.0817, 0.25, 0.2118], ["Ba", "2e", 0.1574, 0.25, 0.6149], ["As", "2e", 0.5957, 0.25, 0.8345], ["As", "2e", 0.6091, 0.25, 0.1812], ["As", "2e", 0.7129, 0.25, 0.5796], ["O", "2e", 0.7541, 0.25, 0.7602], ["O", "2e", 0.8056, 0.25, 0.2829], ["O", "4f", 0.1503, 0.5113, 0.4159], ["O", "4f", 0.4723, 0.0046, 0.7423], ["Br", "2e", 0.1716, 0.25, 0.9371]]}}, "notes_on_the_results": {"notes": ["Through its 5 O and 3 Br, Ba1 shares faces with 2 Ba, edges with 5 Ba and 2 As, and corners with 1 Ba and 3 As. Through its 8 O and 1 Br, Ba2 shares faces with 2 Ba, edges with 3 Ba and 4 As, and corners with 3 Ba and 2 As. Through its 3 O, As1 shares an edge with 1 Ba, and corners with 2 Ba and 3 As (As–O–As 122 to 125°). Through its 3 O, As2 shares edges with 2 Ba, and corners with 1 Ba and 2 As (As–O–As 122°). Through its 3 O, As3 shares edges with 3 Ba, and corners with 2 Ba and 1 As (As–O–As 125°).", "The formation energy is relative to bcc Ba, black As (not its usual form), O₂ molecules and solid Br₂.", "The relaxed crystal is itself among the listed phases, one built by analogy with a form of Pb₂As₃O₆Br.", "No moments survive from a start with parallel spins.", "The band gap is indirect, from the zone-boundary point k = (0, 0, 0.5) to the zone-boundary point k = (0.5, 0, 0). The least direct gap lies at the zone-boundary point k = (0, 0, 0.5). Here k is in the reciprocal axes of the conventional cell."]}, "run_times": {"relaxation_and_ground_state": ["The learned potential PET-MAD, first guess at the structure, which DFT may not use (24 atoms): 9 s on 4 vCPUs (AMD EPYC).", "r²SCAN single point, 2 runs (24 atoms): 8 s (24 k-points, spin-polarised) and 21 s (96 k-points) on 16 vCPUs (Intel Xeon).", "r²SCAN relaxation (24 atoms, 24 k-points, 9 steps): 23 s on 16 vCPUs (Intel Xeon).", "r²SCAN single point with band energies, 3 runs (24 atoms, 24 k-points): from 14 s (bands at 15 k-points) to 28 s (bands at 73 k-points) on 16 vCPUs (Intel Xeon), summing to 67 s.", "Together these used 32 vCPU-minutes."]}}